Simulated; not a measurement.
{"series": "Short-range repulsion between W and another atom", "what_changes": "the other atom's element", "about": "These values are gathered from the members' own records, and the series may have further members that aren't given here. A pair of members is compared in the methods that have both. The methods disagree on it if two put it in opposite orders, each by more than any stated margin, and it's otherwise too close to tell if one is within that margin. Signs are counted likewise. A percentage is null where the mean size is within the margin. Agreement between methods doesn't show that they're right.", "quantities": [{"quantity": "the closest approach at 10 eV, in Å", "methods_and_checks": [{"for": ["H", "He", "Li", "Be", "B", "C", "N", "O", "F", "Ne", "Na", "Mg", "Al", "Si", "P", "S", "Cl", "Ar", "K", "Ca", "Sc", "Ti", "V", "Cr", "Mn", "Fe", "Co", "Ni", "Cu", "Zn", "Ga", "Ge", "As", "Se", "Br", "Kr", "Rb", "Sr", "Y", "Nb", "Mo", "Ru", "Rh", "Pd", "Ag", "Cd", "In", "Sn", "Sb", "Te", "I", "Xe", "Cs", "Ba", "La", "Lu", "Hf", "Ta", "W", "Re", "Os", "Ir", "Pt", "Au", "Hg", "Tl", "Pb", "Bi"], "about": "All-electron calculations in PySCF, spin-unrestricted, with scalar relativity (spin-free X2C), Gaussian nuclei, density fitting and no spin–orbit coupling. The basis is Dyall's uncontracted all-electron triple-zeta one, to which we added even-tempered diffuse functions, and d and f functions in its gaps. It has no counterpoise correction. Of the functionals, r²SCAN is the main one, and only ωB97M-V has a term for dispersion. At each distance r²SCAN searched the spins and the numbers of filled σ, π, δ and φ orbitals, in the like double-zeta basis, with real orbitals and the symmetry C2v. It moved one electron at a time, tried the neighbouring distances' configurations and orbitals, and tried opposite spins on the two atoms. The other methods ranked up to twelve of its configurations within 2 eV of its lowest, in that basis. Its own lowest few and each of theirs were then run in the triple-zeta basis, where each method gives its lowest. They all start from r²SCAN's orbitals, so they can miss a state that it puts higher or lacks, as where Hartree–Fock would part the two spins further, or slide into another of the same symmetry. No solution's stability was tested, so one may be a saddle point, and too high. For each free atom, up to eight within 2 eV were run in every method. A d-block atom was also run from every high-spin filling of its s and d orbitals, and of their hybrids. Under about 100 eV, Hartree–Fock then made a like search of its own for the pair, and gives the lower of its two results. MP2 and CCSD(T) weren't run on that search's states. The turning point of a head-on collision with that energy in the centre-of-mass frame, by interpolating each method's energies. MP2 and CCSD(T) freeze the inner shells of heavy pairs. Hartree–Fock has no correlation, so it's also tallied apart. Pairs of noble gases missed our check against 26 curves of 14 pairs, which were fitted to the scattering of fast beams between 1954 and 1974, and mostly come from one review (Leonas, Sov. Phys. Usp. 15, 266 (1973)). At the middles of those curves, from 0.4 to 78 eV, r²SCAN's closest approach is off by a mean 5.4% (the mark was 5%, the signed mean is +3.7% and the worst 13%), CCSD(T)'s by 5.4% and the ZBL formula's by 9.7%. In its changes between pairs, of a mean 0.61 Å, r²SCAN is off by 21% (the mark was a third), with the right sign in 219 of the 222 over 0.1 Å. Other pairs are unchecked."}, {"for": ["Tc"], "about": "All-electron calculations in PySCF, spin-unrestricted, with scalar relativity (spin-free X2C), Gaussian nuclei, density fitting and no spin–orbit coupling. The basis is Dyall's uncontracted all-electron triple-zeta one, to which we added even-tempered diffuse functions, and d and f functions in its gaps. It has no counterpoise correction. Of the functionals, r²SCAN is the main one, and only ωB97M-V has a term for dispersion. At each distance r²SCAN searched the spins and the numbers of filled σ, π, δ and φ orbitals, in the like double-zeta basis, with real orbitals and the symmetry C2v. It moved one electron at a time, tried the neighbouring distances' configurations and orbitals, and tried opposite spins on the two atoms. The other methods ranked up to twelve of its configurations within 2 eV of its lowest, in that basis. Its own lowest few and each of theirs were then run in the triple-zeta basis, where each method gives its lowest. They all start from r²SCAN's orbitals, so they can miss a state that it puts higher or lacks, as where Hartree–Fock would part the two spins further, or slide into another of the same symmetry. No solution's stability was tested, so one may be a saddle point, and too high. For each free atom, up to eight within 2 eV were run in every method. A d-block atom was also run from every high-spin filling of its s and d orbitals, and of their hybrids. Under about 100 eV, Hartree–Fock then made a like search of its own for the pair, and gives the lower of its two results. MP2 and CCSD(T) weren't run on that search's states. Since r²SCAN doesn't keep Tc's d⁵s², every method, with MP2 and CCSD(T), was also run under about 15 eV from the free atoms' Hartree–Fock orbitals, with Tc in that state and any spins opposed, and gives its lowest result. The turning point of a head-on collision with that energy in the centre-of-mass frame, by interpolating each method's energies. MP2 and CCSD(T) freeze the inner shells of heavy pairs. Hartree–Fock has no correlation, so it's also tallied apart. Pairs of noble gases missed our check against 26 curves of 14 pairs, which were fitted to the scattering of fast beams between 1954 and 1974, and mostly come from one review (Leonas, Sov. Phys. Usp. 15, 266 (1973)). At the middles of those curves, from 0.4 to 78 eV, r²SCAN's closest approach is off by a mean 5.4% (the mark was 5%, the signed mean is +3.7% and the worst 13%), CCSD(T)'s by 5.4% and the ZBL formula's by 9.7%. In its changes between pairs, of a mean 0.61 Å, r²SCAN is off by 21% (the mark was a third), with the right sign in 219 of the 222 over 0.1 Å. Other pairs are unchecked."}], "members": [{"member": "H", "r²SCAN": 0.961, "LDA": 0.953, "PBE0": 0.964, "ωB97M-V": 0.96, "Hartree–Fock": 0.993, "MP2": 0.96, "CCSD(T)": 0.96}, {"member": "He", "r²SCAN": 1.169, "LDA": 1.141, "PBE0": 1.165, "ωB97M-V": 1.158, "Hartree–Fock": 1.197, "MP2": 1.161, "CCSD(T)": 1.158}, {"member": "Li", "r²SCAN": 1.264, "LDA": 1.216, "PBE0": 1.26, "ωB97M-V": 1.246, "Hartree–Fock": 1.35, "MP2": 1.251, "CCSD(T)": 1.247}, {"member": "Be", "r²SCAN": 1.297, "LDA": 1.261, "PBE0": 1.301, "ωB97M-V": 1.298, "Hartree–Fock": 1.38, "MP2": 1.302, "CCSD(T)": 1.303}, {"member": "B", "r²SCAN": 1.243, "LDA": 1.216, "PBE0": 1.244, "ωB97M-V": 1.239, "Hartree–Fock": 1.31, "MP2": 1.238, "CCSD(T)": 1.248}, {"member": "C", "r²SCAN": 1.194, "LDA": 1.17, "PBE0": 1.192, "ωB97M-V": 1.189, "Hartree–Fock": 1.242, "MP2": 1.186, "CCSD(T)": 1.194}, {"member": "N", "r²SCAN": 1.182, "LDA": 1.16, "PBE0": 1.18, "ωB97M-V": 1.18, "Hartree–Fock": 1.232, "MP2": 1.174, "CCSD(T)": 1.182}, {"member": "O", "r²SCAN": 1.189, "LDA": 1.166, "PBE0": 1.189, "ωB97M-V": 1.186, "Hartree–Fock": 1.236, "MP2": 1.18, "CCSD(T)": 1.186}, {"member": "F", "r²SCAN": 1.264, "LDA": 1.235, "PBE0": 1.264, "ωB97M-V": 1.26, "Hartree–Fock": 1.316, "MP2": 1.256, "CCSD(T)": 1.259}, {"member": "Ne", "r²SCAN": 1.475, "LDA": 1.444, "PBE0": 1.474, "ωB97M-V": 1.466, "Hartree–Fock": 1.508, "MP2": 1.47, "CCSD(T)": 1.468}, {"member": "Na", "r²SCAN": 1.576, "LDA": 1.539, "PBE0": 1.577, "ωB97M-V": 1.567, "Hartree–Fock": 1.617, "MP2": 1.576, "CCSD(T)": 1.567}, {"member": "Mg", "r²SCAN": 1.628, "LDA": 1.588, "PBE0": 1.633, "ωB97M-V": 1.631, "Hartree–Fock": 1.675, "MP2": 1.629, "CCSD(T)": 1.627}, {"member": "Al", "r²SCAN": 1.564, "LDA": 1.531, "PBE0": 1.57, "ωB97M-V": 1.566, "Hartree–Fock": 1.642, "MP2": 1.57, "CCSD(T)": 1.573}, {"member": "Si", "r²SCAN": 1.511, "LDA": 1.486, "PBE0": 1.516, "ωB97M-V": 1.515, "Hartree–Fock": 1.583, "MP2": 1.51, "CCSD(T)": 1.518}, {"member": "P", "r²SCAN": 1.496, "LDA": 1.467, "PBE0": 1.497, "ωB97M-V": 1.495, "Hartree–Fock": 1.571, "MP2": 1.49, "CCSD(T)": 1.5}, {"member": "S", "r²SCAN": 1.477, "LDA": 1.447, "PBE0": 1.479, "ωB97M-V": 1.475, "Hartree–Fock": 1.549, "MP2": 1.465, "CCSD(T)": 1.476}, {"member": "Cl", "r²SCAN": 1.525, "LDA": 1.49, "PBE0": 1.524, "ωB97M-V": 1.522, "Hartree–Fock": 1.586, "MP2": 1.512, "CCSD(T)": 1.523}, {"member": "Ar", "r²SCAN": 1.66, "LDA": 1.615, "PBE0": 1.658, "ωB97M-V": 1.656, "Hartree–Fock": 1.736, "MP2": 1.649, "CCSD(T)": 1.658}, {"member": "K", "r²SCAN": 1.663, "LDA": 1.611, "PBE0": 1.664, "ωB97M-V": 1.662, "Hartree–Fock": 1.757, "MP2": 1.654, "CCSD(T)": 1.666}, {"member": "Ca", "r²SCAN": 1.58, "LDA": 1.537, "PBE0": 1.59, "ωB97M-V": 1.596, "Hartree–Fock": 1.74, "MP2": 1.576, "CCSD(T)": 1.602}, {"member": "Sc", "r²SCAN": 1.488, "LDA": 1.446, "PBE0": 1.495, "ωB97M-V": 1.501, "Hartree–Fock": 1.621, "MP2": 1.459, "CCSD(T)": 1.497}, {"member": "Ti", "r²SCAN": 1.432, "LDA": 1.385, "PBE0": 1.435, "ωB97M-V": 1.442, "Hartree–Fock": 1.59, "MP2": 1.377, "CCSD(T)": 1.43}, {"member": "V", "r²SCAN": 1.396, "LDA": 1.355, "PBE0": 1.403, "ωB97M-V": 1.404, "Hartree–Fock": 1.574, "MP2": 1.335, "CCSD(T)": 1.39}, {"member": "Cr", "r²SCAN": 1.398, "LDA": 1.352, "PBE0": 1.408, "ωB97M-V": 1.406, "Hartree–Fock": 1.583, "MP2": 1.321, "CCSD(T)": 1.383}, {"member": "Mn", "r²SCAN": 1.411, "LDA": 1.362, "PBE0": 1.432, "ωB97M-V": 1.436, "Hartree–Fock": 1.653, "MP2": 1.316, "CCSD(T)": 1.416}, {"member": "Fe", "r²SCAN": 1.412, "LDA": 1.367, "PBE0": 1.43, "ωB97M-V": 1.434, "Hartree–Fock": 1.644, "MP2": 1.332, "CCSD(T)": 1.416}, {"member": "Co", "r²SCAN": 1.43, "LDA": 1.386, "PBE0": 1.446, "ωB97M-V": 1.449, "Hartree–Fock": 1.673, "MP2": 1.379, "CCSD(T)": 1.435}, {"member": "Ni", "r²SCAN": 1.472, "LDA": 1.433, "PBE0": 1.485, "ωB97M-V": 1.488, "Hartree–Fock": 1.675, "MP2": 1.432, "CCSD(T)": 1.474}, {"member": "Cu", "r²SCAN": 1.537, "LDA": 1.51, "PBE0": 1.553, "ωB97M-V": 1.552, "Hartree–Fock": 1.646, "MP2": 1.531, "CCSD(T)": 1.544}, {"member": "Zn", "r²SCAN": 1.644, "LDA": 1.614, "PBE0": 1.656, "ωB97M-V": 1.659, "Hartree–Fock": 1.709, "MP2": 1.646, "CCSD(T)": 1.655}, {"member": "Ga", "r²SCAN": 1.623, "LDA": 1.591, "PBE0": 1.632, "ωB97M-V": 1.634, "Hartree–Fock": 1.703, "MP2": 1.623, "CCSD(T)": 1.628}, {"member": "Ge", "r²SCAN": 1.596, "LDA": 1.569, "PBE0": 1.602, "ωB97M-V": 1.605, "Hartree–Fock": 1.672, "MP2": 1.59, "CCSD(T)": 1.599}, {"member": "As", "r²SCAN": 1.594, "LDA": 1.564, "PBE0": 1.598, "ωB97M-V": 1.6, "Hartree–Fock": 1.676, "MP2": 1.582, "CCSD(T)": 1.596}, {"member": "Se", "r²SCAN": 1.591, "LDA": 1.558, "PBE0": 1.593, "ωB97M-V": 1.591, "Hartree–Fock": 1.665, "MP2": 1.574, "CCSD(T)": 1.587}, {"member": "Br", "r²SCAN": 1.643, "LDA": 1.608, "PBE0": 1.642, "ωB97M-V": 1.64, "Hartree–Fock": 1.7, "MP2": 1.631, "CCSD(T)": 1.641}, {"member": "Kr", "r²SCAN": 1.769, "LDA": 1.724, "PBE0": 1.765, "ωB97M-V": 1.763, "Hartree–Fock": 1.841, "MP2": 1.752, "CCSD(T)": 1.764}, {"member": "Rb", "r²SCAN": 1.771, "LDA": 1.72, "PBE0": 1.769, "ωB97M-V": 1.766, "Hartree–Fock": 1.854, "MP2": 1.757, "CCSD(T)": 1.769}, {"member": "Sr", "r²SCAN": 1.702, "LDA": 1.663, "PBE0": 1.707, "ωB97M-V": 1.713, "Hartree–Fock": 1.839, "MP2": 1.69, "CCSD(T)": 1.714}, {"member": "Y", "r²SCAN": 1.615, "LDA": 1.576, "PBE0": 1.615, "ωB97M-V": 1.621, "Hartree–Fock": 1.719, "MP2": 1.583, "CCSD(T)": 1.615}, {"member": "Nb", "r²SCAN": 1.514, "LDA": 1.476, "PBE0": 1.513, "ωB97M-V": 1.513, "Hartree–Fock": 1.632, "MP2": 1.469, "CCSD(T)": 1.502}, {"member": "Mo", "r²SCAN": 1.508, "LDA": 1.467, "PBE0": 1.508, "ωB97M-V": 1.507, "Hartree–Fock": 1.636, "MP2": 1.47, "CCSD(T)": 1.496}, {"member": "Tc", "r²SCAN": 1.502, "LDA": 1.464, "PBE0": 1.504, "ωB97M-V": 1.505, "Hartree–Fock": 1.642, "MP2": 1.463, "CCSD(T)": 1.494}, {"member": "Ru", "r²SCAN": 1.514, "LDA": 1.477, "PBE0": 1.518, "ωB97M-V": 1.516, "Hartree–Fock": 1.631, "MP2": 1.472, "CCSD(T)": 1.505}, {"member": "Rh", "r²SCAN": 1.538, "LDA": 1.503, "PBE0": 1.542, "ωB97M-V": 1.541, "Hartree–Fock": 1.647, "MP2": 1.505, "CCSD(T)": 1.531}, {"member": "Pd", "r²SCAN": 1.612, "LDA": 1.58, "PBE0": 1.623, "ωB97M-V": 1.629, "Hartree–Fock": 1.707, "MP2": 1.594, "CCSD(T)": 1.61}, {"member": "Ag", "r²SCAN": 1.705, "LDA": 1.67, "PBE0": 1.715, "ωB97M-V": 1.717, "Hartree–Fock": 1.797}, {"member": "Cd", "r²SCAN": 1.803, "LDA": 1.77, "PBE0": 1.81, "ωB97M-V": 1.81, "Hartree–Fock": 1.862, "MP2": 1.795, "CCSD(T)": 1.808}, {"member": "In", "r²SCAN": 1.787, "LDA": 1.748, "PBE0": 1.794, "ωB97M-V": 1.796, "Hartree–Fock": 1.862, "MP2": 1.783, "CCSD(T)": 1.792}, {"member": "Sn", "r²SCAN": 1.761, "LDA": 1.727, "PBE0": 1.766, "ωB97M-V": 1.769, "Hartree–Fock": 1.84, "MP2": 1.757, "CCSD(T)": 1.763}, {"member": "Sb", "r²SCAN": 1.76, "LDA": 1.722, "PBE0": 1.761, "ωB97M-V": 1.762, "Hartree–Fock": 1.85, "MP2": 1.749, "CCSD(T)": 1.757}, {"member": "Te", "r²SCAN": 1.755, "LDA": 1.715, "PBE0": 1.755, "ωB97M-V": 1.753, "Hartree–Fock": 1.833, "MP2": 1.732, "CCSD(T)": 1.747}, {"member": "I", "r²SCAN": 1.794, "LDA": 1.754, "PBE0": 1.792, "ωB97M-V": 1.79, "Hartree–Fock": 1.851, "MP2": 1.773, "CCSD(T)": 1.787}, {"member": "Xe", "r²SCAN": 1.89, "LDA": 1.843, "PBE0": 1.886, "ωB97M-V": 1.884, "Hartree–Fock": 1.963, "MP2": 1.869, "CCSD(T)": 1.882}, {"member": "Cs", "r²SCAN": 1.859, "LDA": 1.811, "PBE0": 1.857, "ωB97M-V": 1.855, "Hartree–Fock": 1.951, "MP2": 1.845, "CCSD(T)": 1.861}, {"member": "Ba", "r²SCAN": 1.766, "LDA": 1.729, "PBE0": 1.772, "ωB97M-V": 1.777, "Hartree–Fock": 1.899, "MP2": 1.76, "CCSD(T)": 1.783}, {"member": "La", "r²SCAN": 1.671, "LDA": 1.632, "PBE0": 1.674, "ωB97M-V": 1.674, "Hartree–Fock": 1.788, "MP2": 1.654, "CCSD(T)": 1.684}, {"member": "Lu", "r²SCAN": 1.628, "LDA": 1.59, "PBE0": 1.637, "ωB97M-V": 1.643, "Hartree–Fock": 1.745}, {"member": "Hf", "r²SCAN": 1.588, "LDA": 1.55, "PBE0": 1.594, "ωB97M-V": 1.602, "Hartree–Fock": 1.695}, {"member": "Ta", "r²SCAN": 1.552, "LDA": 1.516, "PBE0": 1.555, "ωB97M-V": 1.564, "Hartree–Fock": 1.669}, {"member": "W", "r²SCAN": 1.544, "LDA": 1.505, "PBE0": 1.546, "ωB97M-V": 1.547, "Hartree–Fock": 1.667}, {"member": "Re", "r²SCAN": 1.549, "LDA": 1.512, "PBE0": 1.554, "ωB97M-V": 1.56, "Hartree–Fock": 1.691}, {"member": "Os", "r²SCAN": 1.555, "LDA": 1.521, "PBE0": 1.559, "ωB97M-V": 1.565, "Hartree–Fock": 1.675}, {"member": "Ir", "r²SCAN": 1.574, "LDA": 1.54, "PBE0": 1.577, "ωB97M-V": 1.581, "Hartree–Fock": 1.672}, {"member": "Pt", "r²SCAN": 1.622, "LDA": 1.588, "PBE0": 1.628, "ωB97M-V": 1.628, "Hartree–Fock": 1.717}, {"member": "Au", "r²SCAN": 1.713, "LDA": 1.685, "PBE0": 1.725, "ωB97M-V": 1.731, "Hartree–Fock": 1.801}, {"member": "Hg", "r²SCAN": 1.837, "LDA": 1.798, "PBE0": 1.843, "ωB97M-V": 1.839, "Hartree–Fock": 1.9, "MP2": 1.83, "CCSD(T)": 1.839}, {"member": "Tl", "r²SCAN": 1.835, "LDA": 1.796, "PBE0": 1.84, "ωB97M-V": 1.843, "Hartree–Fock": 1.91, "MP2": 1.828, "CCSD(T)": 1.839}, {"member": "Pb", "r²SCAN": 1.82, "LDA": 1.784, "PBE0": 1.824, "ωB97M-V": 1.828, "Hartree–Fock": 1.898, "MP2": 1.816, "CCSD(T)": 1.821}, {"member": "Bi", "r²SCAN": 1.823, "LDA": 1.781, "PBE0": 1.823, "ωB97M-V": 1.823, "Hartree–Fock": 1.913, "MP2": 1.813, "CCSD(T)": 1.818}], "agreement": {"margin": 0.005, "all methods but Hartree–Fock": {"on_each_member's_sign": {"agree": 69, "disagree": 0}, "on_each_pair's_order": {"agree": 2237, "disagree": 21, "too_close_to_tell": 88}}, "all methods": {"on_each_member's_sign": {"agree": 69, "disagree": 0}, "on_each_pair's_order": {"agree": 2066, "disagree": 161, "too_close_to_tell": 119}}, "LDA against r²SCAN": {"on_each_member's_sign": {"agree": 69, "disagree": 0}, "on_each_pair's_order": {"agree": 2287, "disagree": 1, "too_close_to_tell": 58}, "mean_difference": -0.0364, "mean_absolute_difference_as_percent_of_the_mean_size": 2.3, "mean_absolute_difference_in_changes_between_members_as_percent_of_their_mean_size": 4.0}, "PBE0 against r²SCAN": {"on_each_member's_sign": {"agree": 69, "disagree": 0}, "on_each_pair's_order": {"agree": 2287, "disagree": 1, "too_close_to_tell": 58}, "mean_difference": 0.00407, "mean_absolute_difference_as_percent_of_the_mean_size": 0.3, "mean_absolute_difference_in_changes_between_members_as_percent_of_their_mean_size": 2.8}, "ωB97M-V against r²SCAN": {"on_each_member's_sign": {"agree": 69, "disagree": 0}, "on_each_pair's_order": {"agree": 2282, "disagree": 3, "too_close_to_tell": 61}, "mean_difference": 0.00438, "mean_absolute_difference_as_percent_of_the_mean_size": 0.5, "mean_absolute_difference_in_changes_between_members_as_percent_of_their_mean_size": 4.5}, "MP2 against r²SCAN": {"on_each_member's_sign": {"agree": 59, "disagree": 0}, "on_each_pair's_order": {"agree": 1646, "disagree": 11, "too_close_to_tell": 54}, "mean_difference": -0.0186, "mean_absolute_difference_as_percent_of_the_mean_size": 1.2, "mean_absolute_difference_in_changes_between_members_as_percent_of_their_mean_size": 9.3}, "CCSD(T) against r²SCAN": {"on_each_member's_sign": {"agree": 59, "disagree": 0}, "on_each_pair's_order": {"agree": 1662, "disagree": 4, "too_close_to_tell": 45}, "mean_difference": -6.78e-05, "mean_absolute_difference_as_percent_of_the_mean_size": 0.4, "mean_absolute_difference_in_changes_between_members_as_percent_of_their_mean_size": 3.7}, "Hartree–Fock against r²SCAN": {"on_each_member's_sign": {"agree": 69, "disagree": 0}, "on_each_pair's_order": {"agree": 2108, "disagree": 134, "too_close_to_tell": 104}, "mean_difference": 0.0983, "mean_absolute_difference_as_percent_of_the_mean_size": 6.3, "mean_absolute_difference_in_changes_between_members_as_percent_of_their_mean_size": 23.5}}}, {"quantity": "the closest approach at 100 eV, in Å", "methods_and_checks": [{"for": ["H", "He", "Li", "Be", "B", "C", "N", "O", "F", "Ne", "Na", "Mg", "Al", "Si", "P", "S", "Cl", "Ar", "K", "Ca", "Sc", "Ti", "V", "Cr", "Mn", "Fe", "Co", "Ni", "Cu", "Zn", "Ga", "Ge", "As", "Se", "Br", "Kr", "Rb", "Sr", "Y", "Nb", "Mo", "Ru", "Rh", "Pd", "Ag", "Cd", "In", "Sn", "Sb", "Te", "I", "Xe", "Cs", "Ba", "La", "Lu", "Hf", "Ta", "W", "Re", "Os", "Ir", "Pt", "Au", "Hg", "Tl", "Pb", "Bi"], "about": "All-electron calculations in PySCF, spin-unrestricted, with scalar relativity (spin-free X2C), Gaussian nuclei, density fitting and no spin–orbit coupling. The basis is Dyall's uncontracted all-electron triple-zeta one, to which we added even-tempered diffuse functions, and d and f functions in its gaps. It has no counterpoise correction. Of the functionals, r²SCAN is the main one, and only ωB97M-V has a term for dispersion. At each distance r²SCAN searched the spins and the numbers of filled σ, π, δ and φ orbitals, in the like double-zeta basis, with real orbitals and the symmetry C2v. It moved one electron at a time, tried the neighbouring distances' configurations and orbitals, and tried opposite spins on the two atoms. The other methods ranked up to twelve of its configurations within 2 eV of its lowest, in that basis. Its own lowest few and each of theirs were then run in the triple-zeta basis, where each method gives its lowest. They all start from r²SCAN's orbitals, so they can miss a state that it puts higher or lacks, as where Hartree–Fock would part the two spins further, or slide into another of the same symmetry. No solution's stability was tested, so one may be a saddle point, and too high. For each free atom, up to eight within 2 eV were run in every method. A d-block atom was also run from every high-spin filling of its s and d orbitals, and of their hybrids. Under about 100 eV, Hartree–Fock then made a like search of its own for the pair, and gives the lower of its two results. MP2 and CCSD(T) weren't run on that search's states. The turning point of a head-on collision with that energy in the centre-of-mass frame, by interpolating each method's energies. MP2 and CCSD(T) freeze the inner shells of heavy pairs. Hartree–Fock has no correlation, so it's also tallied apart. Pairs of noble gases missed our check against 26 curves of 14 pairs, which were fitted to the scattering of fast beams between 1954 and 1974, and mostly come from one review (Leonas, Sov. Phys. Usp. 15, 266 (1973)). At the middles of those curves, from 0.4 to 78 eV, r²SCAN's closest approach is off by a mean 5.4% (the mark was 5%, the signed mean is +3.7% and the worst 13%), CCSD(T)'s by 5.4% and the ZBL formula's by 9.7%. In its changes between pairs, of a mean 0.61 Å, r²SCAN is off by 21% (the mark was a third), with the right sign in 219 of the 222 over 0.1 Å. Other pairs are unchecked."}, {"for": ["Tc"], "about": "All-electron calculations in PySCF, spin-unrestricted, with scalar relativity (spin-free X2C), Gaussian nuclei, density fitting and no spin–orbit coupling. The basis is Dyall's uncontracted all-electron triple-zeta one, to which we added even-tempered diffuse functions, and d and f functions in its gaps. It has no counterpoise correction. Of the functionals, r²SCAN is the main one, and only ωB97M-V has a term for dispersion. At each distance r²SCAN searched the spins and the numbers of filled σ, π, δ and φ orbitals, in the like double-zeta basis, with real orbitals and the symmetry C2v. It moved one electron at a time, tried the neighbouring distances' configurations and orbitals, and tried opposite spins on the two atoms. The other methods ranked up to twelve of its configurations within 2 eV of its lowest, in that basis. Its own lowest few and each of theirs were then run in the triple-zeta basis, where each method gives its lowest. They all start from r²SCAN's orbitals, so they can miss a state that it puts higher or lacks, as where Hartree–Fock would part the two spins further, or slide into another of the same symmetry. No solution's stability was tested, so one may be a saddle point, and too high. For each free atom, up to eight within 2 eV were run in every method. A d-block atom was also run from every high-spin filling of its s and d orbitals, and of their hybrids. Under about 100 eV, Hartree–Fock then made a like search of its own for the pair, and gives the lower of its two results. MP2 and CCSD(T) weren't run on that search's states. Since r²SCAN doesn't keep Tc's d⁵s², every method, with MP2 and CCSD(T), was also run under about 15 eV from the free atoms' Hartree–Fock orbitals, with Tc in that state and any spins opposed, and gives its lowest result. The turning point of a head-on collision with that energy in the centre-of-mass frame, by interpolating each method's energies. MP2 and CCSD(T) freeze the inner shells of heavy pairs. Hartree–Fock has no correlation, so it's also tallied apart. Pairs of noble gases missed our check against 26 curves of 14 pairs, which were fitted to the scattering of fast beams between 1954 and 1974, and mostly come from one review (Leonas, Sov. Phys. Usp. 15, 266 (1973)). At the middles of those curves, from 0.4 to 78 eV, r²SCAN's closest approach is off by a mean 5.4% (the mark was 5%, the signed mean is +3.7% and the worst 13%), CCSD(T)'s by 5.4% and the ZBL formula's by 9.7%. In its changes between pairs, of a mean 0.61 Å, r²SCAN is off by 21% (the mark was a third), with the right sign in 219 of the 222 over 0.1 Å. Other pairs are unchecked."}], "members": [{"member": "H", "r²SCAN": 0.544, "LDA": 0.543, "PBE0": 0.545, "ωB97M-V": 0.544, "Hartree–Fock": 0.547, "MP2": 0.543, "CCSD(T)": 0.543}, {"member": "He", "r²SCAN": 0.668, "LDA": 0.663, "PBE0": 0.667, "ωB97M-V": 0.666, "Hartree–Fock": 0.672, "MP2": 0.664, "CCSD(T)": 0.665}, {"member": "Li", "r²SCAN": 0.742, "LDA": 0.737, "PBE0": 0.742, "ωB97M-V": 0.741, "Hartree–Fock": 0.751, "MP2": 0.74, "CCSD(T)": 0.741}, {"member": "Be", "r²SCAN": 0.791, "LDA": 0.786, "PBE0": 0.792, "ωB97M-V": 0.792, "Hartree–Fock": 0.8, "MP2": 0.79, "CCSD(T)": 0.792}, {"member": "B", "r²SCAN": 0.819, "LDA": 0.814, "PBE0": 0.819, "ωB97M-V": 0.819, "Hartree–Fock": 0.826, "MP2": 0.819, "CCSD(T)": 0.82}, {"member": "C", "r²SCAN": 0.837, "LDA": 0.832, "PBE0": 0.837, "ωB97M-V": 0.837, "Hartree–Fock": 0.843, "MP2": 0.836, "CCSD(T)": 0.837}, {"member": "N", "r²SCAN": 0.85, "LDA": 0.845, "PBE0": 0.85, "ωB97M-V": 0.85, "Hartree–Fock": 0.857, "MP2": 0.848, "CCSD(T)": 0.85}, {"member": "O", "r²SCAN": 0.863, "LDA": 0.858, "PBE0": 0.863, "ωB97M-V": 0.864, "Hartree–Fock": 0.87, "MP2": 0.861, "CCSD(T)": 0.862}, {"member": "F", "r²SCAN": 0.891, "LDA": 0.886, "PBE0": 0.891, "ωB97M-V": 0.891, "Hartree–Fock": 0.898, "MP2": 0.888, "CCSD(T)": 0.89}, {"member": "Ne", "r²SCAN": 0.943, "LDA": 0.936, "PBE0": 0.942, "ωB97M-V": 0.942, "Hartree–Fock": 0.95, "MP2": 0.94, "CCSD(T)": 0.941}, {"member": "Na", "r²SCAN": 0.989, "LDA": 0.98, "PBE0": 0.988, "ωB97M-V": 0.988, "Hartree–Fock": 0.999, "MP2": 0.986, "CCSD(T)": 0.986}, {"member": "Mg", "r²SCAN": 1.02, "LDA": 1.013, "PBE0": 1.02, "ωB97M-V": 1.021, "Hartree–Fock": 1.031, "MP2": 1.018, "CCSD(T)": 1.02}, {"member": "Al", "r²SCAN": 1.031, "LDA": 1.024, "PBE0": 1.032, "ωB97M-V": 1.032, "Hartree–Fock": 1.043, "MP2": 1.033, "CCSD(T)": 1.034}, {"member": "Si", "r²SCAN": 1.035, "LDA": 1.028, "PBE0": 1.036, "ωB97M-V": 1.035, "Hartree–Fock": 1.048, "MP2": 1.035, "CCSD(T)": 1.037}, {"member": "P", "r²SCAN": 1.041, "LDA": 1.033, "PBE0": 1.042, "ωB97M-V": 1.041, "Hartree–Fock": 1.056, "MP2": 1.04, "CCSD(T)": 1.042}, {"member": "S", "r²SCAN": 1.048, "LDA": 1.039, "PBE0": 1.048, "ωB97M-V": 1.048, "Hartree–Fock": 1.062, "MP2": 1.043, "CCSD(T)": 1.048}, {"member": "Cl", "r²SCAN": 1.061, "LDA": 1.053, "PBE0": 1.062, "ωB97M-V": 1.063, "Hartree–Fock": 1.077, "MP2": 1.057, "CCSD(T)": 1.061}, {"member": "Ar", "r²SCAN": 1.083, "LDA": 1.074, "PBE0": 1.083, "ωB97M-V": 1.084, "Hartree–Fock": 1.1, "MP2": 1.078, "CCSD(T)": 1.083}, {"member": "K", "r²SCAN": 1.084, "LDA": 1.075, "PBE0": 1.085, "ωB97M-V": 1.086, "Hartree–Fock": 1.103, "MP2": 1.08, "CCSD(T)": 1.085}, {"member": "Ca", "r²SCAN": 1.074, "LDA": 1.066, "PBE0": 1.076, "ωB97M-V": 1.077, "Hartree–Fock": 1.095, "MP2": 1.071, "CCSD(T)": 1.077}, {"member": "Sc", "r²SCAN": 1.058, "LDA": 1.05, "PBE0": 1.059, "ωB97M-V": 1.061, "Hartree–Fock": 1.078, "MP2": 1.053, "CCSD(T)": 1.06}, {"member": "Ti", "r²SCAN": 1.043, "LDA": 1.034, "PBE0": 1.043, "ωB97M-V": 1.044, "Hartree–Fock": 1.062, "MP2": 1.034, "CCSD(T)": 1.043}, {"member": "V", "r²SCAN": 1.035, "LDA": 1.028, "PBE0": 1.036, "ωB97M-V": 1.036, "Hartree–Fock": 1.052}, {"member": "Cr", "r²SCAN": 1.034, "LDA": 1.026, "PBE0": 1.035, "ωB97M-V": 1.034, "Hartree–Fock": 1.051}, {"member": "Mn", "r²SCAN": 1.036, "LDA": 1.028, "PBE0": 1.037, "ωB97M-V": 1.038, "Hartree–Fock": 1.055, "MP2": 1.027, "CCSD(T)": 1.036}, {"member": "Fe", "r²SCAN": 1.039, "LDA": 1.032, "PBE0": 1.041, "ωB97M-V": 1.041, "Hartree–Fock": 1.057, "MP2": 1.03, "CCSD(T)": 1.039}, {"member": "Co", "r²SCAN": 1.047, "LDA": 1.04, "PBE0": 1.048, "ωB97M-V": 1.048, "Hartree–Fock": 1.061, "MP2": 1.041, "CCSD(T)": 1.046}, {"member": "Ni", "r²SCAN": 1.057, "LDA": 1.052, "PBE0": 1.058, "ωB97M-V": 1.059, "Hartree–Fock": 1.069, "MP2": 1.053, "CCSD(T)": 1.056}, {"member": "Cu", "r²SCAN": 1.077, "LDA": 1.073, "PBE0": 1.078, "ωB97M-V": 1.078, "Hartree–Fock": 1.084, "MP2": 1.074, "CCSD(T)": 1.076}, {"member": "Zn", "r²SCAN": 1.103, "LDA": 1.097, "PBE0": 1.104, "ωB97M-V": 1.104, "Hartree–Fock": 1.112, "MP2": 1.1, "CCSD(T)": 1.102}, {"member": "Ga", "r²SCAN": 1.115, "LDA": 1.109, "PBE0": 1.117, "ωB97M-V": 1.117, "Hartree–Fock": 1.127, "MP2": 1.113, "CCSD(T)": 1.116}, {"member": "Ge", "r²SCAN": 1.125, "LDA": 1.119, "PBE0": 1.126, "ωB97M-V": 1.127, "Hartree–Fock": 1.138, "MP2": 1.123, "CCSD(T)": 1.126}, {"member": "As", "r²SCAN": 1.138, "LDA": 1.13, "PBE0": 1.138, "ωB97M-V": 1.138, "Hartree–Fock": 1.152, "MP2": 1.135, "CCSD(T)": 1.138}, {"member": "Se", "r²SCAN": 1.149, "LDA": 1.141, "PBE0": 1.15, "ωB97M-V": 1.15, "Hartree–Fock": 1.164, "MP2": 1.144, "CCSD(T)": 1.148}, {"member": "Br", "r²SCAN": 1.166, "LDA": 1.157, "PBE0": 1.166, "ωB97M-V": 1.167, "Hartree–Fock": 1.181, "MP2": 1.164, "CCSD(T)": 1.167}, {"member": "Kr", "r²SCAN": 1.187, "LDA": 1.178, "PBE0": 1.187, "ωB97M-V": 1.188, "Hartree–Fock": 1.204, "MP2": 1.183, "CCSD(T)": 1.188}, {"member": "Rb", "r²SCAN": 1.19, "LDA": 1.182, "PBE0": 1.191, "ωB97M-V": 1.191, "Hartree–Fock": 1.207, "MP2": 1.187, "CCSD(T)": 1.191}, {"member": "Sr", "r²SCAN": 1.183, "LDA": 1.176, "PBE0": 1.184, "ωB97M-V": 1.186, "Hartree–Fock": 1.201, "MP2": 1.18, "CCSD(T)": 1.185}, {"member": "Y", "r²SCAN": 1.169, "LDA": 1.162, "PBE0": 1.169, "ωB97M-V": 1.171, "Hartree–Fock": 1.185, "MP2": 1.164, "CCSD(T)": 1.17}, {"member": "Nb", "r²SCAN": 1.147, "LDA": 1.139, "PBE0": 1.147, "ωB97M-V": 1.147, "Hartree–Fock": 1.16, "MP2": 1.14, "CCSD(T)": 1.146}, {"member": "Mo", "r²SCAN": 1.146, "LDA": 1.138, "PBE0": 1.145, "ωB97M-V": 1.145, "Hartree–Fock": 1.158}, {"member": "Tc", "r²SCAN": 1.145, "LDA": 1.138, "PBE0": 1.145, "ωB97M-V": 1.145, "Hartree–Fock": 1.158, "MP2": 1.141, "CCSD(T)": 1.146}, {"member": "Ru", "r²SCAN": 1.151, "LDA": 1.144, "PBE0": 1.151, "ωB97M-V": 1.151, "Hartree–Fock": 1.162, "MP2": 1.144, "CCSD(T)": 1.149}, {"member": "Rh", "r²SCAN": 1.159, "LDA": 1.153, "PBE0": 1.159, "ωB97M-V": 1.16, "Hartree–Fock": 1.169, "MP2": 1.154, "CCSD(T)": 1.158}, {"member": "Pd", "r²SCAN": 1.175, "LDA": 1.169, "PBE0": 1.175, "ωB97M-V": 1.176, "Hartree–Fock": 1.181, "MP2": 1.171, "CCSD(T)": 1.174}, {"member": "Ag", "r²SCAN": 1.198, "LDA": 1.191, "PBE0": 1.198, "ωB97M-V": 1.198, "Hartree–Fock": 1.207}, {"member": "Cd", "r²SCAN": 1.221, "LDA": 1.215, "PBE0": 1.222, "ωB97M-V": 1.222, "Hartree–Fock": 1.231, "MP2": 1.219, "CCSD(T)": 1.222}, {"member": "In", "r²SCAN": 1.236, "LDA": 1.228, "PBE0": 1.237, "ωB97M-V": 1.237, "Hartree–Fock": 1.249, "MP2": 1.234, "CCSD(T)": 1.237}, {"member": "Sn", "r²SCAN": 1.245, "LDA": 1.236, "PBE0": 1.245, "ωB97M-V": 1.245, "Hartree–Fock": 1.259, "MP2": 1.241, "CCSD(T)": 1.245}, {"member": "Sb", "r²SCAN": 1.253, "LDA": 1.243, "PBE0": 1.253, "ωB97M-V": 1.253, "Hartree–Fock": 1.271, "MP2": 1.25, "CCSD(T)": 1.253}, {"member": "Te", "r²SCAN": 1.26, "LDA": 1.25, "PBE0": 1.26, "ωB97M-V": 1.261, "Hartree–Fock": 1.279, "MP2": 1.255, "CCSD(T)": 1.26}, {"member": "I", "r²SCAN": 1.273, "LDA": 1.263, "PBE0": 1.273, "ωB97M-V": 1.275, "Hartree–Fock": 1.292, "MP2": 1.268, "CCSD(T)": 1.273}, {"member": "Xe", "r²SCAN": 1.29, "LDA": 1.28, "PBE0": 1.291, "ωB97M-V": 1.292, "Hartree–Fock": 1.308, "MP2": 1.286, "CCSD(T)": 1.291}, {"member": "Cs", "r²SCAN": 1.284, "LDA": 1.274, "PBE0": 1.285, "ωB97M-V": 1.286, "Hartree–Fock": 1.305, "MP2": 1.285, "CCSD(T)": 1.289}, {"member": "Ba", "r²SCAN": 1.267, "LDA": 1.258, "PBE0": 1.268, "ωB97M-V": 1.27, "Hartree–Fock": 1.29, "MP2": 1.268, "CCSD(T)": 1.273}, {"member": "La", "r²SCAN": 1.242, "LDA": 1.232, "PBE0": 1.243, "ωB97M-V": 1.244, "Hartree–Fock": 1.268, "MP2": 1.242, "CCSD(T)": 1.249}, {"member": "Lu", "r²SCAN": 1.186, "LDA": 1.18, "PBE0": 1.188, "ωB97M-V": 1.189, "Hartree–Fock": 1.202}, {"member": "Hf", "r²SCAN": 1.182, "LDA": 1.175, "PBE0": 1.183, "ωB97M-V": 1.184, "Hartree–Fock": 1.197}, {"member": "Ta", "r²SCAN": 1.181, "LDA": 1.174, "PBE0": 1.181, "ωB97M-V": 1.182, "Hartree–Fock": 1.194}, {"member": "W", "r²SCAN": 1.184, "LDA": 1.176, "PBE0": 1.184, "ωB97M-V": 1.184, "Hartree–Fock": 1.196}, {"member": "Re", "r²SCAN": 1.189, "LDA": 1.182, "PBE0": 1.189, "ωB97M-V": 1.19, "Hartree–Fock": 1.201}, {"member": "Os", "r²SCAN": 1.195, "LDA": 1.188, "PBE0": 1.195, "ωB97M-V": 1.195, "Hartree–Fock": 1.206}, {"member": "Ir", "r²SCAN": 1.205, "LDA": 1.198, "PBE0": 1.205, "ωB97M-V": 1.205, "Hartree–Fock": 1.215}, {"member": "Pt", "r²SCAN": 1.219, "LDA": 1.212, "PBE0": 1.219, "ωB97M-V": 1.219, "Hartree–Fock": 1.227}, {"member": "Au", "r²SCAN": 1.241, "LDA": 1.235, "PBE0": 1.241, "ωB97M-V": 1.242, "Hartree–Fock": 1.249}, {"member": "Hg", "r²SCAN": 1.267, "LDA": 1.261, "PBE0": 1.267, "ωB97M-V": 1.267, "Hartree–Fock": 1.276, "MP2": 1.265, "CCSD(T)": 1.268}, {"member": "Tl", "r²SCAN": 1.283, "LDA": 1.275, "PBE0": 1.283, "ωB97M-V": 1.283, "Hartree–Fock": 1.295, "MP2": 1.28, "CCSD(T)": 1.284}, {"member": "Pb", "r²SCAN": 1.294, "LDA": 1.285, "PBE0": 1.293, "ωB97M-V": 1.294, "Hartree–Fock": 1.308, "MP2": 1.291, "CCSD(T)": 1.294}, {"member": "Bi", "r²SCAN": 1.305, "LDA": 1.294, "PBE0": 1.304, "ωB97M-V": 1.304, "Hartree–Fock": 1.321, "MP2": 1.301, "CCSD(T)": 1.304}], "agreement": {"margin": 0.005, "all methods but Hartree–Fock": {"on_each_member's_sign": {"agree": 69, "disagree": 0}, "on_each_pair's_order": {"agree": 2254, "disagree": 1, "too_close_to_tell": 91}}, "all methods": {"on_each_member's_sign": {"agree": 69, "disagree": 0}, "on_each_pair's_order": {"agree": 2237, "disagree": 4, "too_close_to_tell": 105}}, "LDA against r²SCAN": {"on_each_member's_sign": {"agree": 69, "disagree": 0}, "on_each_pair's_order": {"agree": 2269, "disagree": 0, "too_close_to_tell": 77}, "mean_difference": -0.00729, "mean_absolute_difference_as_percent_of_the_mean_size": 0.7, "mean_absolute_difference_in_changes_between_members_as_percent_of_their_mean_size": 1.2}, "PBE0 against r²SCAN": {"on_each_member's_sign": {"agree": 69, "disagree": 0}, "on_each_pair's_order": {"agree": 2277, "disagree": 0, "too_close_to_tell": 69}, "mean_difference": 0.000406, "mean_absolute_difference_as_percent_of_the_mean_size": 0.1, "mean_absolute_difference_in_changes_between_members_as_percent_of_their_mean_size": 0.5}, "ωB97M-V against r²SCAN": {"on_each_member's_sign": {"agree": 69, "disagree": 0}, "on_each_pair's_order": {"agree": 2274, "disagree": 0, "too_close_to_tell": 72}, "mean_difference": 0.000812, "mean_absolute_difference_as_percent_of_the_mean_size": 0.1, "mean_absolute_difference_in_changes_between_members_as_percent_of_their_mean_size": 0.7}, "MP2 against r²SCAN": {"on_each_member's_sign": {"agree": 56, "disagree": 0}, "on_each_pair's_order": {"agree": 1498, "disagree": 0, "too_close_to_tell": 42}, "mean_difference": -0.00327, "mean_absolute_difference_as_percent_of_the_mean_size": 0.3, "mean_absolute_difference_in_changes_between_members_as_percent_of_their_mean_size": 1.4}, "CCSD(T) against r²SCAN": {"on_each_member's_sign": {"agree": 56, "disagree": 0}, "on_each_pair's_order": {"agree": 1501, "disagree": 0, "too_close_to_tell": 39}, "mean_difference": 0.000411, "mean_absolute_difference_as_percent_of_the_mean_size": 0.1, "mean_absolute_difference_in_changes_between_members_as_percent_of_their_mean_size": 1.0}, "Hartree–Fock against r²SCAN": {"on_each_member's_sign": {"agree": 69, "disagree": 0}, "on_each_pair's_order": {"agree": 2253, "disagree": 0, "too_close_to_tell": 93}, "mean_difference": 0.0132, "mean_absolute_difference_as_percent_of_the_mean_size": 1.2, "mean_absolute_difference_in_changes_between_members_as_percent_of_their_mean_size": 3.3}}}, {"quantity": "the closest approach at 100 eV less the ZBL formula's, in % of that", "methods_and_checks": [{"for": ["H", "He", "Li", "Be", "B", "C", "N", "O", "F", "Ne", "Na", "Mg", "Al", "Si", "P", "S", "Cl", "Ar", "K", "Ca", "Sc", "Ti", "V", "Cr", "Mn", "Fe", "Co", "Ni", "Cu", "Zn", "Ga", "Ge", "As", "Se", "Br", "Kr", "Rb", "Sr", "Y", "Nb", "Mo", "Ru", "Rh", "Pd", "Ag", "Cd", "In", "Sn", "Sb", "Te", "I", "Xe", "Cs", "Ba", "La", "Lu", "Hf", "Ta", "W", "Re", "Os", "Ir", "Pt", "Au", "Hg", "Tl", "Pb", "Bi"], "about": "All-electron calculations in PySCF, spin-unrestricted, with scalar relativity (spin-free X2C), Gaussian nuclei, density fitting and no spin–orbit coupling. The basis is Dyall's uncontracted all-electron triple-zeta one, to which we added even-tempered diffuse functions, and d and f functions in its gaps. It has no counterpoise correction. Of the functionals, r²SCAN is the main one, and only ωB97M-V has a term for dispersion. At each distance r²SCAN searched the spins and the numbers of filled σ, π, δ and φ orbitals, in the like double-zeta basis, with real orbitals and the symmetry C2v. It moved one electron at a time, tried the neighbouring distances' configurations and orbitals, and tried opposite spins on the two atoms. The other methods ranked up to twelve of its configurations within 2 eV of its lowest, in that basis. Its own lowest few and each of theirs were then run in the triple-zeta basis, where each method gives its lowest. They all start from r²SCAN's orbitals, so they can miss a state that it puts higher or lacks, as where Hartree–Fock would part the two spins further, or slide into another of the same symmetry. No solution's stability was tested, so one may be a saddle point, and too high. For each free atom, up to eight within 2 eV were run in every method. A d-block atom was also run from every high-spin filling of its s and d orbitals, and of their hybrids. Under about 100 eV, Hartree–Fock then made a like search of its own for the pair, and gives the lower of its two results. MP2 and CCSD(T) weren't run on that search's states. The turning point of a head-on collision with that energy in the centre-of-mass frame, by interpolating each method's energies. MP2 and CCSD(T) freeze the inner shells of heavy pairs. Hartree–Fock has no correlation, so it's also tallied apart. Pairs of noble gases missed our check against 26 curves of 14 pairs, which were fitted to the scattering of fast beams between 1954 and 1974, and mostly come from one review (Leonas, Sov. Phys. Usp. 15, 266 (1973)). At the middles of those curves, from 0.4 to 78 eV, r²SCAN's closest approach is off by a mean 5.4% (the mark was 5%, the signed mean is +3.7% and the worst 13%), CCSD(T)'s by 5.4% and the ZBL formula's by 9.7%. In its changes between pairs, of a mean 0.61 Å, r²SCAN is off by 21% (the mark was a third), with the right sign in 219 of the 222 over 0.1 Å. Other pairs are unchecked."}, {"for": ["Tc"], "about": "All-electron calculations in PySCF, spin-unrestricted, with scalar relativity (spin-free X2C), Gaussian nuclei, density fitting and no spin–orbit coupling. The basis is Dyall's uncontracted all-electron triple-zeta one, to which we added even-tempered diffuse functions, and d and f functions in its gaps. It has no counterpoise correction. Of the functionals, r²SCAN is the main one, and only ωB97M-V has a term for dispersion. At each distance r²SCAN searched the spins and the numbers of filled σ, π, δ and φ orbitals, in the like double-zeta basis, with real orbitals and the symmetry C2v. It moved one electron at a time, tried the neighbouring distances' configurations and orbitals, and tried opposite spins on the two atoms. The other methods ranked up to twelve of its configurations within 2 eV of its lowest, in that basis. Its own lowest few and each of theirs were then run in the triple-zeta basis, where each method gives its lowest. They all start from r²SCAN's orbitals, so they can miss a state that it puts higher or lacks, as where Hartree–Fock would part the two spins further, or slide into another of the same symmetry. No solution's stability was tested, so one may be a saddle point, and too high. For each free atom, up to eight within 2 eV were run in every method. A d-block atom was also run from every high-spin filling of its s and d orbitals, and of their hybrids. Under about 100 eV, Hartree–Fock then made a like search of its own for the pair, and gives the lower of its two results. MP2 and CCSD(T) weren't run on that search's states. Since r²SCAN doesn't keep Tc's d⁵s², every method, with MP2 and CCSD(T), was also run under about 15 eV from the free atoms' Hartree–Fock orbitals, with Tc in that state and any spins opposed, and gives its lowest result. The turning point of a head-on collision with that energy in the centre-of-mass frame, by interpolating each method's energies. MP2 and CCSD(T) freeze the inner shells of heavy pairs. Hartree–Fock has no correlation, so it's also tallied apart. Pairs of noble gases missed our check against 26 curves of 14 pairs, which were fitted to the scattering of fast beams between 1954 and 1974, and mostly come from one review (Leonas, Sov. Phys. Usp. 15, 266 (1973)). At the middles of those curves, from 0.4 to 78 eV, r²SCAN's closest approach is off by a mean 5.4% (the mark was 5%, the signed mean is +3.7% and the worst 13%), CCSD(T)'s by 5.4% and the ZBL formula's by 9.7%. In its changes between pairs, of a mean 0.61 Å, r²SCAN is off by 21% (the mark was a third), with the right sign in 219 of the 222 over 0.1 Å. Other pairs are unchecked."}], "members": [{"member": "H", "r²SCAN": -10.4, "LDA": -10.6, "PBE0": -10.4, "ωB97M-V": -10.5, "Hartree–Fock": -10.0, "MP2": -10.6, "CCSD(T)": -10.6}, {"member": "He", "r²SCAN": -9.0, "LDA": -9.7, "PBE0": -9.1, "ωB97M-V": -9.3, "Hartree–Fock": -8.5, "MP2": -9.5, "CCSD(T)": -9.4}, {"member": "Li", "r²SCAN": -8.4, "LDA": -9.1, "PBE0": -8.4, "ωB97M-V": -8.5, "Hartree–Fock": -7.3, "MP2": -8.7, "CCSD(T)": -8.6}, {"member": "Be", "r²SCAN": -8.4, "LDA": -9.1, "PBE0": -8.4, "ωB97M-V": -8.4, "Hartree–Fock": -7.5, "MP2": -8.6, "CCSD(T)": -8.4}, {"member": "B", "r²SCAN": -9.6, "LDA": -10.2, "PBE0": -9.6, "ωB97M-V": -9.6, "Hartree–Fock": -8.9, "MP2": -9.7, "CCSD(T)": -9.5}, {"member": "C", "r²SCAN": -11.0, "LDA": -11.5, "PBE0": -11.0, "ωB97M-V": -11.0, "Hartree–Fock": -10.4, "MP2": -11.1, "CCSD(T)": -11.0}, {"member": "N", "r²SCAN": -12.2, "LDA": -12.8, "PBE0": -12.3, "ωB97M-V": -12.3, "Hartree–Fock": -11.5, "MP2": -12.5, "CCSD(T)": -12.3}, {"member": "O", "r²SCAN": -13.1, "LDA": -13.6, "PBE0": -13.1, "ωB97M-V": -13.1, "Hartree–Fock": -12.4, "MP2": -13.4, "CCSD(T)": -13.2}, {"member": "F", "r²SCAN": -12.2, "LDA": -12.7, "PBE0": -12.2, "ωB97M-V": -12.2, "Hartree–Fock": -11.6, "MP2": -12.5, "CCSD(T)": -12.4}, {"member": "Ne", "r²SCAN": -8.8, "LDA": -9.5, "PBE0": -8.9, "ωB97M-V": -8.9, "Hartree–Fock": -8.1, "MP2": -9.1, "CCSD(T)": -9.0}, {"member": "Na", "r²SCAN": -5.9, "LDA": -6.7, "PBE0": -6.0, "ωB97M-V": -6.0, "Hartree–Fock": -5.0, "MP2": -6.2, "CCSD(T)": -6.2}, {"member": "Mg", "r²SCAN": -4.4, "LDA": -5.1, "PBE0": -4.3, "ωB97M-V": -4.3, "Hartree–Fock": -3.4, "MP2": -4.6, "CCSD(T)": -4.4}, {"member": "Al", "r²SCAN": -4.6, "LDA": -5.2, "PBE0": -4.5, "ωB97M-V": -4.6, "Hartree–Fock": -3.5, "MP2": -4.4, "CCSD(T)": -4.3}, {"member": "Si", "r²SCAN": -5.4, "LDA": -6.0, "PBE0": -5.3, "ωB97M-V": -5.4, "Hartree–Fock": -4.2, "MP2": -5.4, "CCSD(T)": -5.2}, {"member": "P", "r²SCAN": -5.9, "LDA": -6.6, "PBE0": -5.8, "ωB97M-V": -5.9, "Hartree–Fock": -4.6, "MP2": -6.0, "CCSD(T)": -5.8}, {"member": "S", "r²SCAN": -6.2, "LDA": -7.0, "PBE0": -6.2, "ωB97M-V": -6.2, "Hartree–Fock": -4.9, "MP2": -6.6, "CCSD(T)": -6.2}, {"member": "Cl", "r²SCAN": -5.9, "LDA": -6.6, "PBE0": -5.8, "ωB97M-V": -5.8, "Hartree–Fock": -4.5, "MP2": -6.3, "CCSD(T)": -5.9}, {"member": "Ar", "r²SCAN": -4.8, "LDA": -5.6, "PBE0": -4.8, "ωB97M-V": -4.7, "Hartree–Fock": -3.3, "MP2": -5.2, "CCSD(T)": -4.8}, {"member": "K", "r²SCAN": -5.5, "LDA": -6.2, "PBE0": -5.4, "ωB97M-V": -5.3, "Hartree–Fock": -3.8, "MP2": -5.8, "CCSD(T)": -5.4}, {"member": "Ca", "r²SCAN": -7.1, "LDA": -7.7, "PBE0": -6.9, "ωB97M-V": -6.8, "Hartree–Fock": -5.3, "MP2": -7.3, "CCSD(T)": -6.8}, {"member": "Sc", "r²SCAN": -9.1, "LDA": -9.8, "PBE0": -9.0, "ωB97M-V": -8.9, "Hartree–Fock": -7.4, "MP2": -9.5, "CCSD(T)": -8.9}, {"member": "Ti", "r²SCAN": -11.0, "LDA": -11.7, "PBE0": -10.9, "ωB97M-V": -10.9, "Hartree–Fock": -9.3, "MP2": -11.7, "CCSD(T)": -11.0}, {"member": "V", "r²SCAN": -12.2, "LDA": -12.9, "PBE0": -12.2, "ωB97M-V": -12.1, "Hartree–Fock": -10.8}, {"member": "Cr", "r²SCAN": -12.8, "LDA": -13.5, "PBE0": -12.8, "ωB97M-V": -12.8, "Hartree–Fock": -11.4}, {"member": "Mn", "r²SCAN": -13.2, "LDA": -13.8, "PBE0": -13.1, "ωB97M-V": -13.0, "Hartree–Fock": -11.5, "MP2": -13.9, "CCSD(T)": -13.2}, {"member": "Fe", "r²SCAN": -13.4, "LDA": -13.9, "PBE0": -13.2, "ωB97M-V": -13.2, "Hartree–Fock": -11.9, "MP2": -14.1, "CCSD(T)": -13.4}, {"member": "Co", "r²SCAN": -13.2, "LDA": -13.8, "PBE0": -13.1, "ωB97M-V": -13.1, "Hartree–Fock": -12.0, "MP2": -13.7, "CCSD(T)": -13.2}, {"member": "Ni", "r²SCAN": -12.7, "LDA": -13.2, "PBE0": -12.7, "ωB97M-V": -12.6, "Hartree–Fock": -11.8, "MP2": -13.1, "CCSD(T)": -12.8}, {"member": "Cu", "r²SCAN": -11.5, "LDA": -11.9, "PBE0": -11.4, "ωB97M-V": -11.4, "Hartree–Fock": -10.9, "MP2": -11.8, "CCSD(T)": -11.6}, {"member": "Zn", "r²SCAN": -9.8, "LDA": -10.3, "PBE0": -9.7, "ωB97M-V": -9.7, "Hartree–Fock": -9.1, "MP2": -10.1, "CCSD(T)": -9.9}, {"member": "Ga", "r²SCAN": -9.2, "LDA": -9.7, "PBE0": -9.1, "ωB97M-V": -9.1, "Hartree–Fock": -8.3, "MP2": -9.4, "CCSD(T)": -9.2}, {"member": "Ge", "r²SCAN": -8.7, "LDA": -9.3, "PBE0": -8.7, "ωB97M-V": -8.6, "Hartree–Fock": -7.7, "MP2": -8.9, "CCSD(T)": -8.7}, {"member": "As", "r²SCAN": -8.1, "LDA": -8.8, "PBE0": -8.0, "ωB97M-V": -8.1, "Hartree–Fock": -6.9, "MP2": -8.3, "CCSD(T)": -8.1}, {"member": "Se", "r²SCAN": -7.5, "LDA": -8.2, "PBE0": -7.5, "ωB97M-V": -7.5, "Hartree–Fock": -6.3, "MP2": -7.9, "CCSD(T)": -7.6}, {"member": "Br", "r²SCAN": -6.6, "LDA": -7.2, "PBE0": -6.5, "ωB97M-V": -6.5, "Hartree–Fock": -5.3, "MP2": -6.7, "CCSD(T)": -6.4}, {"member": "Kr", "r²SCAN": -5.2, "LDA": -5.9, "PBE0": -5.2, "ωB97M-V": -5.1, "Hartree–Fock": -3.9, "MP2": -5.5, "CCSD(T)": -5.1}, {"member": "Rb", "r²SCAN": -5.3, "LDA": -6.0, "PBE0": -5.2, "ωB97M-V": -5.2, "Hartree–Fock": -3.9, "MP2": -5.6, "CCSD(T)": -5.2}, {"member": "Sr", "r²SCAN": -6.2, "LDA": -6.7, "PBE0": -6.1, "ωB97M-V": -5.9, "Hartree–Fock": -4.7, "MP2": -6.4, "CCSD(T)": -6.0}, {"member": "Y", "r²SCAN": -7.5, "LDA": -8.1, "PBE0": -7.5, "ωB97M-V": -7.4, "Hartree–Fock": -6.3, "MP2": -8.0, "CCSD(T)": -7.5}, {"member": "Nb", "r²SCAN": -9.9, "LDA": -10.4, "PBE0": -9.9, "ωB97M-V": -9.9, "Hartree–Fock": -8.8, "MP2": -10.4, "CCSD(T)": -9.9}, {"member": "Mo", "r²SCAN": -10.2, "LDA": -10.8, "PBE0": -10.3, "ωB97M-V": -10.3, "Hartree–Fock": -9.2}, {"member": "Tc", "r²SCAN": -10.5, "LDA": -11.1, "PBE0": -10.5, "ωB97M-V": -10.5, "Hartree–Fock": -9.5, "MP2": -10.8, "CCSD(T)": -10.5}, {"member": "Ru", "r²SCAN": -10.3, "LDA": -10.9, "PBE0": -10.3, "ωB97M-V": -10.3, "Hartree–Fock": -9.5, "MP2": -10.8, "CCSD(T)": -10.5}, {"member": "Rh", "r²SCAN": -9.9, "LDA": -10.4, "PBE0": -9.9, "ωB97M-V": -9.9, "Hartree–Fock": -9.1, "MP2": -10.3, "CCSD(T)": -10.0}, {"member": "Pd", "r²SCAN": -8.9, "LDA": -9.4, "PBE0": -8.9, "ωB97M-V": -8.8, "Hartree–Fock": -8.4, "MP2": -9.2, "CCSD(T)": -9.0}, {"member": "Ag", "r²SCAN": -7.4, "LDA": -7.9, "PBE0": -7.4, "ωB97M-V": -7.3, "Hartree–Fock": -6.7}, {"member": "Cd", "r²SCAN": -5.8, "LDA": -6.3, "PBE0": -5.8, "ωB97M-V": -5.7, "Hartree–Fock": -5.0, "MP2": -6.0, "CCSD(T)": -5.8}, {"member": "In", "r²SCAN": -4.9, "LDA": -5.5, "PBE0": -4.9, "ωB97M-V": -4.8, "Hartree–Fock": -3.9, "MP2": -5.1, "CCSD(T)": -4.9}, {"member": "Sn", "r²SCAN": -4.5, "LDA": -5.2, "PBE0": -4.5, "ωB97M-V": -4.5, "Hartree–Fock": -3.3, "MP2": -4.7, "CCSD(T)": -4.5}, {"member": "Sb", "r²SCAN": -4.0, "LDA": -4.8, "PBE0": -4.0, "ωB97M-V": -4.0, "Hartree–Fock": -2.7, "MP2": -4.3, "CCSD(T)": -4.0}, {"member": "Te", "r²SCAN": -3.7, "LDA": -4.5, "PBE0": -3.7, "ωB97M-V": -3.7, "Hartree–Fock": -2.3, "MP2": -4.1, "CCSD(T)": -3.7}, {"member": "I", "r²SCAN": -2.9, "LDA": -3.7, "PBE0": -2.9, "ωB97M-V": -2.8, "Hartree–Fock": -1.5, "MP2": -3.3, "CCSD(T)": -2.9}, {"member": "Xe", "r²SCAN": -1.8, "LDA": -2.6, "PBE0": -1.8, "ωB97M-V": -1.7, "Hartree–Fock": -0.5, "MP2": -2.2, "CCSD(T)": -1.7}, {"member": "Cs", "r²SCAN": -2.5, "LDA": -3.2, "PBE0": -2.4, "ωB97M-V": -2.4, "Hartree–Fock": -0.9, "MP2": -2.4, "CCSD(T)": -2.1}, {"member": "Ba", "r²SCAN": -4.0, "LDA": -4.7, "PBE0": -3.9, "ωB97M-V": -3.8, "Hartree–Fock": -2.2, "MP2": -3.9, "CCSD(T)": -3.5}, {"member": "La", "r²SCAN": -6.1, "LDA": -6.8, "PBE0": -6.0, "ωB97M-V": -5.9, "Hartree–Fock": -4.1, "MP2": -6.1, "CCSD(T)": -5.6}, {"member": "Lu", "r²SCAN": -12.4, "LDA": -12.9, "PBE0": -12.3, "ωB97M-V": -12.2, "Hartree–Fock": -11.2}, {"member": "Hf", "r²SCAN": -12.8, "LDA": -13.3, "PBE0": -12.8, "ωB97M-V": -12.7, "Hartree–Fock": -11.7}, {"member": "Ta", "r²SCAN": -13.0, "LDA": -13.5, "PBE0": -13.0, "ωB97M-V": -12.9, "Hartree–Fock": -12.1}, {"member": "W", "r²SCAN": -13.0, "LDA": -13.5, "PBE0": -12.9, "ωB97M-V": -13.0, "Hartree–Fock": -12.0}, {"member": "Re", "r²SCAN": -12.7, "LDA": -13.2, "PBE0": -12.7, "ωB97M-V": -12.6, "Hartree–Fock": -11.8}, {"member": "Os", "r²SCAN": -12.4, "LDA": -12.9, "PBE0": -12.4, "ωB97M-V": -12.3, "Hartree–Fock": -11.6}, {"member": "Ir", "r²SCAN": -11.8, "LDA": -12.3, "PBE0": -11.8, "ωB97M-V": -11.7, "Hartree–Fock": -11.0}, {"member": "Pt", "r²SCAN": -10.9, "LDA": -11.3, "PBE0": -10.9, "ωB97M-V": -10.8, "Hartree–Fock": -10.2}, {"member": "Au", "r²SCAN": -9.4, "LDA": -9.8, "PBE0": -9.4, "ωB97M-V": -9.3, "Hartree–Fock": -8.8}, {"member": "Hg", "r²SCAN": -7.6, "LDA": -8.1, "PBE0": -7.6, "ωB97M-V": -7.5, "Hartree–Fock": -6.9, "MP2": -7.7, "CCSD(T)": -7.5}, {"member": "Tl", "r²SCAN": -6.5, "LDA": -7.1, "PBE0": -6.5, "ωB97M-V": -6.5, "Hartree–Fock": -5.7, "MP2": -6.7, "CCSD(T)": -6.5}, {"member": "Pb", "r²SCAN": -5.9, "LDA": -6.5, "PBE0": -5.9, "ωB97M-V": -5.9, "Hartree–Fock": -4.8, "MP2": -6.1, "CCSD(T)": -5.8}, {"member": "Bi", "r²SCAN": -5.2, "LDA": -6.0, "PBE0": -5.2, "ωB97M-V": -5.2, "Hartree–Fock": -4.0, "MP2": -5.5, "CCSD(T)": -5.2}], "agreement": {"margin": 0.5, "all methods but Hartree–Fock": {"on_each_member's_sign": {"agree": 69, "disagree": 0}, "on_each_pair's_order": {"agree": 2059, "disagree": 0, "too_close_to_tell": 287}}, "all methods": {"on_each_member's_sign": {"agree": 68, "disagree": 0, "too_close_to_tell": 1}, "on_each_pair's_order": {"agree": 2007, "disagree": 2, "too_close_to_tell": 337}}, "LDA against r²SCAN": {"on_each_member's_sign": {"agree": 69, "disagree": 0}, "on_each_pair's_order": {"agree": 2097, "disagree": 0, "too_close_to_tell": 249}, "mean_difference": -0.607, "mean_absolute_difference_as_percent_of_the_mean_size": 7.2, "mean_absolute_difference_in_changes_between_members_as_percent_of_their_mean_size": 3.6}, "PBE0 against r²SCAN": {"on_each_member's_sign": {"agree": 69, "disagree": 0}, "on_each_pair's_order": {"agree": 2101, "disagree": 0, "too_close_to_tell": 245}, "mean_difference": 0.0304, "mean_absolute_difference_as_percent_of_the_mean_size": 0.5, "mean_absolute_difference_in_changes_between_members_as_percent_of_their_mean_size": 1.8}, "ωB97M-V against r²SCAN": {"on_each_member's_sign": {"agree": 69, "disagree": 0}, "on_each_pair's_order": {"agree": 2097, "disagree": 0, "too_close_to_tell": 249}, "mean_difference": 0.0594, "mean_absolute_difference_as_percent_of_the_mean_size": 1.0, "mean_absolute_difference_in_changes_between_members_as_percent_of_their_mean_size": 2.8}, "MP2 against r²SCAN": {"on_each_member's_sign": {"agree": 56, "disagree": 0}, "on_each_pair's_order": {"agree": 1367, "disagree": 0, "too_close_to_tell": 173}, "mean_difference": -0.282, "mean_absolute_difference_as_percent_of_the_mean_size": 3.8, "mean_absolute_difference_in_changes_between_members_as_percent_of_their_mean_size": 5.7}, "CCSD(T) against r²SCAN": {"on_each_member's_sign": {"agree": 56, "disagree": 0}, "on_each_pair's_order": {"agree": 1368, "disagree": 0, "too_close_to_tell": 172}, "mean_difference": 0.0196, "mean_absolute_difference_as_percent_of_the_mean_size": 1.4, "mean_absolute_difference_in_changes_between_members_as_percent_of_their_mean_size": 5.1}, "Hartree–Fock against r²SCAN": {"on_each_member's_sign": {"agree": 68, "disagree": 0, "too_close_to_tell": 1}, "on_each_pair's_order": {"agree": 2040, "disagree": 1, "too_close_to_tell": 305}, "mean_difference": 1.09, "mean_absolute_difference_as_percent_of_the_mean_size": 12.9, "mean_absolute_difference_in_changes_between_members_as_percent_of_their_mean_size": 11.3}}}, {"quantity": "the closest approach at 1000 eV, in Å", "methods_and_checks": [{"for": ["H", "He", "Li", "Be", "B", "C", "N", "O", "F", "Ne", "Na", "Mg", "Al", "Si", "P", "S", "Cl", "Ar", "K", "Ca", "Sc", "Ti", "V", "Cr", "Mn", "Fe", "Co", "Ni", "Cu", "Zn", "Ga", "Ge", "As", "Se", "Br", "Kr", "Rb", "Sr", "Y", "Nb", "Mo", "Ru", "Rh", "Pd", "Ag", "Cd", "In", "Sn", "Sb", "Te", "I", "Xe", "Cs", "Ba", "La", "Lu", "Hf", "Ta", "W", "Re", "Os", "Ir", "Pt", "Au", "Hg", "Tl", "Pb", "Bi"], "about": "All-electron calculations in PySCF, spin-unrestricted, with scalar relativity (spin-free X2C), Gaussian nuclei, density fitting and no spin–orbit coupling. The basis is Dyall's uncontracted all-electron triple-zeta one, to which we added even-tempered diffuse functions, and d and f functions in its gaps. It has no counterpoise correction. Of the functionals, r²SCAN is the main one, and only ωB97M-V has a term for dispersion. At each distance r²SCAN searched the spins and the numbers of filled σ, π, δ and φ orbitals, in the like double-zeta basis, with real orbitals and the symmetry C2v. It moved one electron at a time, tried the neighbouring distances' configurations and orbitals, and tried opposite spins on the two atoms. The other methods ranked up to twelve of its configurations within 2 eV of its lowest, in that basis. Its own lowest few and each of theirs were then run in the triple-zeta basis, where each method gives its lowest. They all start from r²SCAN's orbitals, so they can miss a state that it puts higher or lacks, as where Hartree–Fock would part the two spins further, or slide into another of the same symmetry. No solution's stability was tested, so one may be a saddle point, and too high. For each free atom, up to eight within 2 eV were run in every method. A d-block atom was also run from every high-spin filling of its s and d orbitals, and of their hybrids. Under about 100 eV, Hartree–Fock then made a like search of its own for the pair, and gives the lower of its two results. MP2 and CCSD(T) weren't run on that search's states. The turning point of a head-on collision with that energy in the centre-of-mass frame, by interpolating each method's energies. MP2 and CCSD(T) freeze the inner shells of heavy pairs. Hartree–Fock has no correlation, so it's also tallied apart. Pairs of noble gases missed our check against 26 curves of 14 pairs, which were fitted to the scattering of fast beams between 1954 and 1974, and mostly come from one review (Leonas, Sov. Phys. Usp. 15, 266 (1973)). At the middles of those curves, from 0.4 to 78 eV, r²SCAN's closest approach is off by a mean 5.4% (the mark was 5%, the signed mean is +3.7% and the worst 13%), CCSD(T)'s by 5.4% and the ZBL formula's by 9.7%. In its changes between pairs, of a mean 0.61 Å, r²SCAN is off by 21% (the mark was a third), with the right sign in 219 of the 222 over 0.1 Å. Other pairs are unchecked."}, {"for": ["Tc"], "about": "All-electron calculations in PySCF, spin-unrestricted, with scalar relativity (spin-free X2C), Gaussian nuclei, density fitting and no spin–orbit coupling. The basis is Dyall's uncontracted all-electron triple-zeta one, to which we added even-tempered diffuse functions, and d and f functions in its gaps. It has no counterpoise correction. Of the functionals, r²SCAN is the main one, and only ωB97M-V has a term for dispersion. At each distance r²SCAN searched the spins and the numbers of filled σ, π, δ and φ orbitals, in the like double-zeta basis, with real orbitals and the symmetry C2v. It moved one electron at a time, tried the neighbouring distances' configurations and orbitals, and tried opposite spins on the two atoms. The other methods ranked up to twelve of its configurations within 2 eV of its lowest, in that basis. Its own lowest few and each of theirs were then run in the triple-zeta basis, where each method gives its lowest. They all start from r²SCAN's orbitals, so they can miss a state that it puts higher or lacks, as where Hartree–Fock would part the two spins further, or slide into another of the same symmetry. No solution's stability was tested, so one may be a saddle point, and too high. For each free atom, up to eight within 2 eV were run in every method. A d-block atom was also run from every high-spin filling of its s and d orbitals, and of their hybrids. Under about 100 eV, Hartree–Fock then made a like search of its own for the pair, and gives the lower of its two results. MP2 and CCSD(T) weren't run on that search's states. Since r²SCAN doesn't keep Tc's d⁵s², every method, with MP2 and CCSD(T), was also run under about 15 eV from the free atoms' Hartree–Fock orbitals, with Tc in that state and any spins opposed, and gives its lowest result. The turning point of a head-on collision with that energy in the centre-of-mass frame, by interpolating each method's energies. MP2 and CCSD(T) freeze the inner shells of heavy pairs. Hartree–Fock has no correlation, so it's also tallied apart. Pairs of noble gases missed our check against 26 curves of 14 pairs, which were fitted to the scattering of fast beams between 1954 and 1974, and mostly come from one review (Leonas, Sov. Phys. Usp. 15, 266 (1973)). At the middles of those curves, from 0.4 to 78 eV, r²SCAN's closest approach is off by a mean 5.4% (the mark was 5%, the signed mean is +3.7% and the worst 13%), CCSD(T)'s by 5.4% and the ZBL formula's by 9.7%. In its changes between pairs, of a mean 0.61 Å, r²SCAN is off by 21% (the mark was a third), with the right sign in 219 of the 222 over 0.1 Å. Other pairs are unchecked."}], "members": [{"member": "H", "r²SCAN": 0.222, "LDA": 0.222, "PBE0": 0.222, "ωB97M-V": 0.222, "Hartree–Fock": 0.222, "MP2": 0.222, "CCSD(T)": 0.222}, {"member": "He", "r²SCAN": 0.298, "LDA": 0.298, "PBE0": 0.298, "ωB97M-V": 0.298, "Hartree–Fock": 0.298, "MP2": 0.297, "CCSD(T)": 0.297}, {"member": "Li", "r²SCAN": 0.349, "LDA": 0.348, "PBE0": 0.349, "ωB97M-V": 0.349, "Hartree–Fock": 0.349, "MP2": 0.348, "CCSD(T)": 0.348}, {"member": "Be", "r²SCAN": 0.386, "LDA": 0.386, "PBE0": 0.386, "ωB97M-V": 0.386, "Hartree–Fock": 0.387, "MP2": 0.386, "CCSD(T)": 0.386}, {"member": "B", "r²SCAN": 0.415, "LDA": 0.415, "PBE0": 0.415, "ωB97M-V": 0.415, "Hartree–Fock": 0.416, "MP2": 0.415, "CCSD(T)": 0.415}, {"member": "C", "r²SCAN": 0.439, "LDA": 0.438, "PBE0": 0.439, "ωB97M-V": 0.439, "Hartree–Fock": 0.439, "MP2": 0.438, "CCSD(T)": 0.439}, {"member": "N", "r²SCAN": 0.459, "LDA": 0.458, "PBE0": 0.459, "ωB97M-V": 0.459, "Hartree–Fock": 0.46, "MP2": 0.459, "CCSD(T)": 0.459}, {"member": "O", "r²SCAN": 0.477, "LDA": 0.476, "PBE0": 0.477, "ωB97M-V": 0.477, "Hartree–Fock": 0.478, "MP2": 0.477, "CCSD(T)": 0.477}, {"member": "F", "r²SCAN": 0.495, "LDA": 0.494, "PBE0": 0.495, "ωB97M-V": 0.495, "Hartree–Fock": 0.495, "MP2": 0.494, "CCSD(T)": 0.494}, {"member": "Ne", "r²SCAN": 0.512, "LDA": 0.511, "PBE0": 0.512, "ωB97M-V": 0.512, "Hartree–Fock": 0.512, "MP2": 0.511, "CCSD(T)": 0.512}, {"member": "Na", "r²SCAN": 0.527, "LDA": 0.526, "PBE0": 0.527, "ωB97M-V": 0.527, "Hartree–Fock": 0.527, "MP2": 0.526, "CCSD(T)": 0.527}, {"member": "Mg", "r²SCAN": 0.54, "LDA": 0.54, "PBE0": 0.54, "ωB97M-V": 0.541, "Hartree–Fock": 0.541, "MP2": 0.54, "CCSD(T)": 0.54}, {"member": "Al", "r²SCAN": 0.552, "LDA": 0.551, "PBE0": 0.552, "ωB97M-V": 0.552, "Hartree–Fock": 0.553}, {"member": "Si", "r²SCAN": 0.562, "LDA": 0.561, "PBE0": 0.562, "ωB97M-V": 0.562, "Hartree–Fock": 0.563}, {"member": "P", "r²SCAN": 0.571, "LDA": 0.57, "PBE0": 0.571, "ωB97M-V": 0.571, "Hartree–Fock": 0.572, "MP2": 0.571, "CCSD(T)": 0.572}, {"member": "S", "r²SCAN": 0.58, "LDA": 0.579, "PBE0": 0.58, "ωB97M-V": 0.58, "Hartree–Fock": 0.581, "MP2": 0.58, "CCSD(T)": 0.58}, {"member": "Cl", "r²SCAN": 0.589, "LDA": 0.588, "PBE0": 0.589, "ωB97M-V": 0.589, "Hartree–Fock": 0.59, "MP2": 0.589, "CCSD(T)": 0.589}, {"member": "Ar", "r²SCAN": 0.598, "LDA": 0.597, "PBE0": 0.598, "ωB97M-V": 0.598, "Hartree–Fock": 0.599, "MP2": 0.598, "CCSD(T)": 0.598}, {"member": "K", "r²SCAN": 0.606, "LDA": 0.604, "PBE0": 0.606, "ωB97M-V": 0.606, "Hartree–Fock": 0.607, "MP2": 0.605, "CCSD(T)": 0.606}, {"member": "Ca", "r²SCAN": 0.611, "LDA": 0.61, "PBE0": 0.611, "ωB97M-V": 0.612, "Hartree–Fock": 0.613, "MP2": 0.611, "CCSD(T)": 0.612}, {"member": "Sc", "r²SCAN": 0.617, "LDA": 0.615, "PBE0": 0.617, "ωB97M-V": 0.617, "Hartree–Fock": 0.618, "MP2": 0.616, "CCSD(T)": 0.616}, {"member": "Ti", "r²SCAN": 0.621, "LDA": 0.62, "PBE0": 0.621, "ωB97M-V": 0.621, "Hartree–Fock": 0.622, "MP2": 0.62, "CCSD(T)": 0.621}, {"member": "V", "r²SCAN": 0.625, "LDA": 0.624, "PBE0": 0.625, "ωB97M-V": 0.625, "Hartree–Fock": 0.627}, {"member": "Cr", "r²SCAN": 0.63, "LDA": 0.629, "PBE0": 0.63, "ωB97M-V": 0.63, "Hartree–Fock": 0.631}, {"member": "Mn", "r²SCAN": 0.634, "LDA": 0.633, "PBE0": 0.634, "ωB97M-V": 0.634, "Hartree–Fock": 0.635, "MP2": 0.633, "CCSD(T)": 0.634}, {"member": "Fe", "r²SCAN": 0.638, "LDA": 0.636, "PBE0": 0.638, "ωB97M-V": 0.638, "Hartree–Fock": 0.639, "MP2": 0.637, "CCSD(T)": 0.637}, {"member": "Co", "r²SCAN": 0.641, "LDA": 0.64, "PBE0": 0.641, "ωB97M-V": 0.642, "Hartree–Fock": 0.642}, {"member": "Ni", "r²SCAN": 0.645, "LDA": 0.644, "PBE0": 0.645, "ωB97M-V": 0.645, "Hartree–Fock": 0.646}, {"member": "Cu", "r²SCAN": 0.65, "LDA": 0.649, "PBE0": 0.65, "ωB97M-V": 0.65, "Hartree–Fock": 0.65}, {"member": "Zn", "r²SCAN": 0.655, "LDA": 0.654, "PBE0": 0.655, "ωB97M-V": 0.655, "Hartree–Fock": 0.655}, {"member": "Ga", "r²SCAN": 0.66, "LDA": 0.659, "PBE0": 0.66, "ωB97M-V": 0.66, "Hartree–Fock": 0.66}, {"member": "Ge", "r²SCAN": 0.664, "LDA": 0.663, "PBE0": 0.664, "ωB97M-V": 0.664, "Hartree–Fock": 0.664}, {"member": "As", "r²SCAN": 0.668, "LDA": 0.667, "PBE0": 0.668, "ωB97M-V": 0.669, "Hartree–Fock": 0.669}, {"member": "Se", "r²SCAN": 0.673, "LDA": 0.672, "PBE0": 0.673, "ωB97M-V": 0.673, "Hartree–Fock": 0.674, "MP2": 0.672, "CCSD(T)": 0.673}, {"member": "Br", "r²SCAN": 0.679, "LDA": 0.678, "PBE0": 0.679, "ωB97M-V": 0.679, "Hartree–Fock": 0.68, "MP2": 0.679, "CCSD(T)": 0.679}, {"member": "Kr", "r²SCAN": 0.686, "LDA": 0.685, "PBE0": 0.686, "ωB97M-V": 0.686, "Hartree–Fock": 0.686, "MP2": 0.686, "CCSD(T)": 0.686}, {"member": "Rb", "r²SCAN": 0.691, "LDA": 0.69, "PBE0": 0.691, "ωB97M-V": 0.691, "Hartree–Fock": 0.692, "MP2": 0.691, "CCSD(T)": 0.691}, {"member": "Sr", "r²SCAN": 0.695, "LDA": 0.694, "PBE0": 0.695, "ωB97M-V": 0.695, "Hartree–Fock": 0.696, "MP2": 0.695, "CCSD(T)": 0.695}, {"member": "Y", "r²SCAN": 0.699, "LDA": 0.698, "PBE0": 0.699, "ωB97M-V": 0.699, "Hartree–Fock": 0.7, "MP2": 0.698, "CCSD(T)": 0.699}, {"member": "Nb", "r²SCAN": 0.706, "LDA": 0.705, "PBE0": 0.706, "ωB97M-V": 0.706, "Hartree–Fock": 0.707, "MP2": 0.705, "CCSD(T)": 0.706}, {"member": "Mo", "r²SCAN": 0.71, "LDA": 0.708, "PBE0": 0.71, "ωB97M-V": 0.71, "Hartree–Fock": 0.711}, {"member": "Tc", "r²SCAN": 0.713, "LDA": 0.712, "PBE0": 0.713, "ωB97M-V": 0.713, "Hartree–Fock": 0.714}, {"member": "Ru", "r²SCAN": 0.717, "LDA": 0.715, "PBE0": 0.717, "ωB97M-V": 0.717, "Hartree–Fock": 0.718}, {"member": "Rh", "r²SCAN": 0.721, "LDA": 0.719, "PBE0": 0.721, "ωB97M-V": 0.721, "Hartree–Fock": 0.721, "MP2": 0.72, "CCSD(T)": 0.72}, {"member": "Pd", "r²SCAN": 0.725, "LDA": 0.724, "PBE0": 0.725, "ωB97M-V": 0.725, "Hartree–Fock": 0.726, "MP2": 0.724, "CCSD(T)": 0.725}, {"member": "Ag", "r²SCAN": 0.73, "LDA": 0.728, "PBE0": 0.729, "ωB97M-V": 0.73, "Hartree–Fock": 0.73}, {"member": "Cd", "r²SCAN": 0.734, "LDA": 0.733, "PBE0": 0.734, "ωB97M-V": 0.734, "Hartree–Fock": 0.735}, {"member": "In", "r²SCAN": 0.738, "LDA": 0.736, "PBE0": 0.737, "ωB97M-V": 0.738, "Hartree–Fock": 0.739}, {"member": "Sn", "r²SCAN": 0.741, "LDA": 0.739, "PBE0": 0.741, "ωB97M-V": 0.741, "Hartree–Fock": 0.742}, {"member": "Sb", "r²SCAN": 0.744, "LDA": 0.743, "PBE0": 0.744, "ωB97M-V": 0.744, "Hartree–Fock": 0.746}, {"member": "Te", "r²SCAN": 0.747, "LDA": 0.746, "PBE0": 0.747, "ωB97M-V": 0.748, "Hartree–Fock": 0.749}, {"member": "I", "r²SCAN": 0.752, "LDA": 0.75, "PBE0": 0.751, "ωB97M-V": 0.752, "Hartree–Fock": 0.754, "MP2": 0.751, "CCSD(T)": 0.752}, {"member": "Xe", "r²SCAN": 0.756, "LDA": 0.754, "PBE0": 0.756, "ωB97M-V": 0.756, "Hartree–Fock": 0.758, "MP2": 0.755, "CCSD(T)": 0.756}, {"member": "Cs", "r²SCAN": 0.758, "LDA": 0.756, "PBE0": 0.758, "ωB97M-V": 0.758, "Hartree–Fock": 0.761}, {"member": "Ba", "r²SCAN": 0.758, "LDA": 0.756, "PBE0": 0.758, "ωB97M-V": 0.758, "Hartree–Fock": 0.761}, {"member": "La", "r²SCAN": 0.757, "LDA": 0.756, "PBE0": 0.757, "ωB97M-V": 0.758, "Hartree–Fock": 0.761, "MP2": 0.758, "CCSD(T)": 0.759}, {"member": "Lu", "r²SCAN": 0.749, "LDA": 0.748, "PBE0": 0.749, "ωB97M-V": 0.749, "Hartree–Fock": 0.749}, {"member": "Hf", "r²SCAN": 0.751, "LDA": 0.749, "PBE0": 0.75, "ωB97M-V": 0.751, "Hartree–Fock": 0.751}, {"member": "Ta", "r²SCAN": 0.753, "LDA": 0.752, "PBE0": 0.753, "ωB97M-V": 0.753, "Hartree–Fock": 0.753}, {"member": "W", "r²SCAN": 0.756, "LDA": 0.754, "PBE0": 0.755, "ωB97M-V": 0.755, "Hartree–Fock": 0.756}, {"member": "Re", "r²SCAN": 0.758, "LDA": 0.757, "PBE0": 0.758, "ωB97M-V": 0.758, "Hartree–Fock": 0.759}, {"member": "Os", "r²SCAN": 0.761, "LDA": 0.76, "PBE0": 0.761, "ωB97M-V": 0.761, "Hartree–Fock": 0.762}, {"member": "Ir", "r²SCAN": 0.765, "LDA": 0.764, "PBE0": 0.765, "ωB97M-V": 0.765, "Hartree–Fock": 0.765}, {"member": "Pt", "r²SCAN": 0.769, "LDA": 0.768, "PBE0": 0.769, "ωB97M-V": 0.769, "Hartree–Fock": 0.769}, {"member": "Au", "r²SCAN": 0.774, "LDA": 0.772, "PBE0": 0.773, "ωB97M-V": 0.774, "Hartree–Fock": 0.774}, {"member": "Hg", "r²SCAN": 0.778, "LDA": 0.777, "PBE0": 0.778, "ωB97M-V": 0.778, "Hartree–Fock": 0.779}, {"member": "Tl", "r²SCAN": 0.782, "LDA": 0.781, "PBE0": 0.782, "ωB97M-V": 0.782, "Hartree–Fock": 0.783}, {"member": "Pb", "r²SCAN": 0.786, "LDA": 0.784, "PBE0": 0.785, "ωB97M-V": 0.785, "Hartree–Fock": 0.787}, {"member": "Bi", "r²SCAN": 0.789, "LDA": 0.788, "PBE0": 0.789, "ωB97M-V": 0.789, "Hartree–Fock": 0.79}], "agreement": {"margin": 0.005, "all methods but Hartree–Fock": {"on_each_member's_sign": {"agree": 69, "disagree": 0}, "on_each_pair's_order": {"agree": 2267, "disagree": 0, "too_close_to_tell": 79}}, "all methods": {"on_each_member's_sign": {"agree": 69, "disagree": 0}, "on_each_pair's_order": {"agree": 2262, "disagree": 0, "too_close_to_tell": 84}}, "LDA against r²SCAN": {"on_each_member's_sign": {"agree": 69, "disagree": 0}, "on_each_pair's_order": {"agree": 2268, "disagree": 0, "too_close_to_tell": 78}, "mean_difference": -0.00117, "mean_absolute_difference_as_percent_of_the_mean_size": 0.2, "mean_absolute_difference_in_changes_between_members_as_percent_of_their_mean_size": 0.4}, "PBE0 against r²SCAN": {"on_each_member's_sign": {"agree": 69, "disagree": 0}, "on_each_pair's_order": {"agree": 2269, "disagree": 0, "too_close_to_tell": 77}, "mean_difference": -0.000101, "mean_absolute_difference_as_percent_of_the_mean_size": 0.0, "mean_absolute_difference_in_changes_between_members_as_percent_of_their_mean_size": 0.1}, "ωB97M-V against r²SCAN": {"on_each_member's_sign": {"agree": 69, "disagree": 0}, "on_each_pair's_order": {"agree": 2267, "disagree": 0, "too_close_to_tell": 79}, "mean_difference": 5.8e-05, "mean_absolute_difference_as_percent_of_the_mean_size": 0.0, "mean_absolute_difference_in_changes_between_members_as_percent_of_their_mean_size": 0.2}, "MP2 against r²SCAN": {"on_each_member's_sign": {"agree": 34, "disagree": 0}, "on_each_pair's_order": {"agree": 550, "disagree": 0, "too_close_to_tell": 11}, "mean_difference": -0.0005, "mean_absolute_difference_as_percent_of_the_mean_size": 0.1, "mean_absolute_difference_in_changes_between_members_as_percent_of_their_mean_size": 0.4}, "CCSD(T) against r²SCAN": {"on_each_member's_sign": {"agree": 34, "disagree": 0}, "on_each_pair's_order": {"agree": 550, "disagree": 0, "too_close_to_tell": 11}, "mean_difference": -5.88e-05, "mean_absolute_difference_as_percent_of_the_mean_size": 0.1, "mean_absolute_difference_in_changes_between_members_as_percent_of_their_mean_size": 0.3}, "Hartree–Fock against r²SCAN": {"on_each_member's_sign": {"agree": 69, "disagree": 0}, "on_each_pair's_order": {"agree": 2262, "disagree": 0, "too_close_to_tell": 84}, "mean_difference": 0.000884, "mean_absolute_difference_as_percent_of_the_mean_size": 0.1, "mean_absolute_difference_in_changes_between_members_as_percent_of_their_mean_size": 0.6}}}]}